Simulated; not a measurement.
{"step": "CHCHC* → C2H2* + C*", "face": "C54-TiSi₂(111)", "about": "Part of a network of reactions for the thermal atomic layer deposition of TiSi2 on itself. The slab was cut from the crystal at rev-vdW-DF2's lattice (a = 4.805, b = 8.267, c = 8.541 Å), and is 6.9 Å thick, with its lowest 42% of atoms held and Si outermost. In rev-vdW-DF2 it had the lowest surface energy of 26 endings of 9 low-index faces that aren't polar, each in its smallest cell, at chemical potentials midway between those of the film's equilibria with its two neighbouring solids. In rev-vdW-DF2's tests of this slab with Cl, CO and an adatom, a finer k-mesh than the energies' moved an energy of adsorption by up to 0.01 eV (1.1%), a wider cell (where the site was the same) by 0.006 eV (0.5%), and more held layers by 0.04 eV (3.5%), where the percentages are of those energies' mean size. The film is taken to be this form of the crystal, though it may grow in another, or be amorphous.", "method": "Plane-wave PAW DFT in our DFT code. rev-vdW-DF2 made the structures and vibrations, from starts that learned potentials proposed, and r²SCAN+rVV10, optB88-vdW and RPBE are single points on those structures. optB88-vdW is close kin to rev-vdW-DF2, so their agreement shows little, and RPBE has no dispersion, so it binds large fragments too weakly. A star marks what is adsorbed. Each fragment is alone in its cell on a clean face, where a film that grows is crowded and rough. Energies are electronic, with no zero-point energy unless they say so. The slab is Ti24Si48, with its lowest 30 atoms held, in a cell of 1.36 nm² by 22.5 Å, with a dipole correction. Its k-mesh is 2×2 shifted for structures and 3×3 for energies, which are extrapolated from a Gaussian smearing of 0.2 eV. Each energy had a search for lower electronic states. rev-vdW-DF2's also tested for a magnet, and the other methods have spin only where it found one. Wavenumbers are with the slab held still, so by the reduced mass the stretch of a bond to one of its atoms is too low, by up to about half where that atom is much the lighter. Reactants and products are each at their lowest found, and apart, from runs that aren't among those timed here. Atoms count as bonded within 1.22 times the sum of their covalent radii plus 0.1 Å, and hollows of different stacking aren't told apart.", "search": "The learned potential PET-MAD began 18 scans and 40 guesses with the bonds half made, and refined the lowest, which it also tried at 24 other places. Another learned potential climbed from 32 copies of the lowest tops. DFT tried 2 of the lowest paths, and a lower one may exist. Moves between sites and conformers are taken to be faster than the step. One calculator jumped between all these structures, which is the likely cause of any warning on its trajectory's energy.", "known_errors": ["Against 15 barriers of small molecules on Ru, Rh, Ir and NiAl, derived from measurements (three are those of functionals that match molecular beams, one of them RPBE), the mean absolute error was 0.41 eV (46% of the mean size) in rev-vdW-DF2, 0.50 (55%) in r²SCAN+rVV10, 0.35 (39%) in optB88-vdW and 0.16 (18%) in RPBE. On average rev-vdW-DF2 put the 7 from the gas 0.56 eV (77%) too low, the 5 splittings on the surface 0.29 eV (31%) too low and the 3 recombinations 0.28 eV (22%) too high. In rev-vdW-DF2, 29 differences between them of over 0.2 eV (0.87 on average) were 58% off, and 86% had the right sign. So rev-vdW-DF2 missed our pass mark (0.2 eV and 25%, with differences under 50% off and 85% right in sign). RPBE met it. Trends between faces are barely tested. No measured case had a halogen, a precursor or a large ligand, or was on Mo or a silicide.", "A random 162 steps were searched again on PET-MAD alone, about three times as hard and from another seed. In rev-vdW-DF2 its top was over 0.1 eV lower (about 14% of a typical barrier) in 24, and that much higher in 11. Only 10 of the lower ones were converged saddles that lead to the products, and those were at most 0.5 eV lower.", "As a test of the program alone, VASP made r²SCAN+rVV10 single points on the same structures for 1099 steps of smaller fragments without spin. Its barriers differed from our DFT code's by a mean 0.004 eV (0.6% of their mean size), and by at most 0.03."], "outcome": "The top is a saddle that was converged on DFT's forces, with a negative curvature along its mode. DFT relaxations from its two sides gave the structures before and after it. Those could stop at 0.05 eV/Å, so either may be a shelf and no true minimum.", "top_above_the_reactants_eV": {"rev-vdW-DF2": 1.21, "r²SCAN+rVV10": 1.25, "optB88-vdW": 1.17, "RPBE": 1.23, "range": "0.08 eV, 7% of their mean size (0.08 eV without RPBE)"}, "reaction_energy_eV": {"rev-vdW-DF2": -0.04, "r²SCAN+rVV10": -0.03, "optB88-vdW": -0.13, "RPBE": -0.13, "range": "0.10 eV, of values near zero (0.10 eV without RPBE)", "signs": "too near zero to tell"}, "rates": {"about": "By transition-state theory, at kT/h over the highest in free energy of the top and the two sides, with no tunnelling, diffusion or count of equivalent paths. Where two fragments meet, a constant is per site, and is to be multiplied by both coverages. The adsorbate's atoms vibrate harmonically on a rigid slab, with imaginary modes and those under 50 cm⁻¹ raised to that, which understates the entropy of what is loosely bound.", "°C": [200, 300, 400], "forward": {"rev-vdW-DF2_zero_point_change_to_the_top_eV": -0.07, "rev-vdW-DF2_prefactor_over_the_top_at_300_°C_per_s": "9.7e+12", "log10_rate_constant_per_s": {"rev-vdW-DF2": [0.8, 3.0, 4.5], "r²SCAN+rVV10": [0.3, 2.6, 4.2], "optB88-vdW": [1.2, 3.3, 4.8], "RPBE": [0.5, 2.7, 4.3], "range": [0.9, 0.7, 0.6], "range_without_RPBE": [0.9, 0.7, 0.6]}}, "backward": {"rev-vdW-DF2_zero_point_change_to_the_top_eV": -0.05, "rev-vdW-DF2_prefactor_over_the_top_at_300_°C_per_s": "1.0e+13", "log10_rate_constant_per_s": {"rev-vdW-DF2": [0.2, 2.5, 4.1], "r²SCAN+rVV10": [-0.2, 2.1, 3.8], "optB88-vdW": [-0.4, 2.0, 3.7], "RPBE": [-1.1, 1.4, 3.2], "range": [1.3, 1.1, 0.9], "range_without_RPBE": [0.6, 0.5, 0.4]}}}, "in_rev-vdW-DF2": {"apart": {"CHCHC*": "C to 2 Si and 2 Ti; C to 1 Si and 1 Ti", "C2H2*": "C to 1 Si and 1 Ti (×2)", "C*": "C to 3 Si and 2 Ti"}, "along_the_path": {"before": {"eV_against_the_top_on_the_structures_mesh": -1.2, "parting_C1–C2_Å": 1.44, "bonded": "C to 2 Si and 2 Ti; C to 1 Si and 1 Ti"}, "top": {"eV_against_the_top_on_the_structures_mesh": 0.0, "parting_C1–C2_Å": 2.97, "bonded": "C to 2 Si and 2 Ti; C to 1 Si and 1 Ti (×2)"}, "after": {"eV_against_the_top_on_the_structures_mesh": -0.42, "parting_C1–C2_Å": 3.57, "bonded": "C to 2 Si and 2 Ti; C to 1 Si and 1 Ti (×2)"}}, "at_the_top": {"bonds_to_the_slab_Å": {"C1–Si(s)": [1.79, 1.82], "C1–Ti(s)": [2.1, 2.18], "C2–Si(s)": [2.12], "C2–Ti(s)": [2.19], "C4–Si(s)": [1.86], "C4–Ti(s)": [2.31]}, "own_bonds_Å": {"C2–H3": 1.1, "C2–C4": 1.38, "C4–H5": 1.1}, "bader_charge_e": -3.59, "bader_charges_e": {"C1": -2.22, "C2": -0.64, "H3": 0.07, "C4": -0.86, "H5": 0.06}, "work_function_eV": {"clean": 4.68, "with_it": 4.43}, "d_band_centre_of_the_bonded_atoms_when_clean_eV": 1.1, "largest_move_of_a_slab_atom_Å": 0.6, "wavenumbers_cm-1": "48 211 275 370 434 441 544 618 808 864 1025 1171 1304 2956 2977", "structure_Å": "C1 0.00 0.00 0.00; C2 2.83 0.57 0.72; H3 2.65 1.30 1.53; C4 3.13 -0.73 1.07; H5 3.43 -0.95 2.11; Ti(s) 1.16 0.63 -1.74; Ti(s) -1.85 -0.14 -0.99; Si(s) 0.20 -1.70 -0.52; Si(s) -0.35 1.77 0.25; Ti(s) 4.11 -0.11 -0.93; Si(s) 3.00 2.19 -0.63; Si(s) 2.80 -2.24 0.04"}}, "doubts": ["Some of these results are doubtful; see the notes after them."], "notes_on_the_results": {"doubts": ["C* moves an atom of the slab by 1.31 Å, so it doesn't simply lie on the face as that was cut.", "On a rigid slab the saddle has no imaginary mode, so its lowest one is left out of the rates."]}, "run_times": ["a search for a fragment's poses with the learned potential PET-MAD (77 atoms): 470 s on 16 vCPUs (AMD EPYC).", "a search for a step's saddles with the learned potential PET-MAD (77 atoms): 763 s on 16 vCPUs (AMD EPYC).", "rev-vdW-DF2 search for a saddle and its ends in our DFT code, with the learned potential PET-MAD choosing the steps (77 atoms): 880 s on 16 vCPUs (Intel Xeon).", "rev-vdW-DF2 relaxation of a slab in our DFT code (72 atoms): 25 s on 16 vCPUs (AMD EPYC).", "rev-vdW-DF2 single point on a slab in our DFT code, with a search for lower electronic states, 3 runs (72 to 77 atoms): 15 to 270 s each on 16 vCPUs (AMD EPYC).", "r²SCAN+rVV10 single point on a slab in our DFT code, with a search for lower electronic states, 2 runs (72 to 77 atoms): 68 to 103 s each on 16 vCPUs (AMD EPYC).", "optB88-vdW single point on a slab in our DFT code, with a search for lower electronic states, 2 runs (72 to 77 atoms): 23 to 33 s each on 16 vCPUs (AMD EPYC).", "RPBE single point on a slab in our DFT code, with a search for lower electronic states, 2 runs (72 to 77 atoms): 31 to 36 s each on 16 vCPUs (AMD EPYC).", "searches for saddles and their ends with a learned potential, and not DFT (77 atoms): 31 s on one shared H100.", "rev-vdW-DF2 force constants of an adsorbate by finite differences in our DFT code (77 atoms): 282 s on 16 vCPUs (AMD EPYC)."]}